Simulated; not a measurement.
{"formula": "Ti4CSb2P", "space_group": "P-3m1", "property": "electric field gradients and quadrupole couplings", "method": {"name": "r²SCAN", "program": "dft", "known_error": "In our tests on 74 crystals, 83 quadrupole couplings of various elements lay typically 10% from the measured ones, and within 25% four times in five, though small ones can be far off."}, "notes": ["The gradients are for atoms at rest. Vzz is the tensor's principal value of largest size. A coupling is the size of eQVzz/h, for the isotope's tabulated quadrupole moment Q (Stone, IAEA, INDC(NDS)-0833, 2021). A site's number counts its element's sites in the structure's order.", "Spin–orbit coupling is left out, which can move the gradients at and beside Sb. In our tests it moved some heavy elements' by next to nothing, and Bi's in Bi₂Se₃ by over half."], "caution": "Some of these results are doubtful; see the notes after them.", "values": {"sites": {"Ti1": {"Vzz_1e21_V_per_m2": 1.07, "asymmetry": 0.0, "isotope": "49Ti", "quadrupole_coupling_size_MHz": 6.41, "highest_NQR_line_MHz": 1.37}, "Ti2": {"Vzz_1e21_V_per_m2": -0.47, "asymmetry": 0.0, "isotope": "49Ti", "quadrupole_coupling_size_MHz": 2.78, "highest_NQR_line_MHz": 0.596}, "C": {"Vzz_1e21_V_per_m2": 0.16, "asymmetry": 0.0}, "Sb": {"Vzz_1e21_V_per_m2": -19.3, "asymmetry": 0.0, "Vzz_axis": "along c", "isotope": "121Sb", "quadrupole_coupling_size_MHz": 253, "highest_NQR_line_MHz": 75.9}, "P": {"Vzz_1e21_V_per_m2": 0.3, "asymmetry": 0.0}}}, "structure": {"cell": {"a": 3.408, "c": 13.032}, "sites": [["Ti", "2d", "1/3", "2/3", 0.0807], ["Ti", "2d", "1/3", "2/3", 0.395], ["C", "1a", 0, 0, 0], ["Sb", "2d", "1/3", "2/3", 0.759], ["P", "1b", 0, 0, 0.5]], "relaxed_in": "r²SCAN", "starting_structure": "a calculated one from the Open Quantum Materials Database"}, "ground_state": {"method": "r²SCAN", "program": "dft", "energy_above_hull_meV_per_atom": 85, "magnetic_order": "none"}, "notes_on_the_results": {"notes": ["By Löwdin's projections, Sb's p orbital along the axis of Vzz holds 1.36 electrons, and the two across it 1.15 each on average. These counts move charge from anions to cations, so they compare only between sites with like neighbours, and to about 0.03 electron. In our tests such counts followed large changes of a gradient, but not always those of about 10%.", "At Ti1, Ti2, C and P, a coarser mesh of k-points may change the gradient by up to a quarter, or by 0.04 × 10²¹ V/m² where it is small."]}, "run_times": {"this_property": ["r²SCAN single point with electric field gradients, 2 runs (8 atoms): 9 s (1,805 k-points) and 19 s (3,888 k-points) on 16 vCPUs (AMD EPYC).", "r²SCAN single point (8 atoms, 900 k-points): 22 s on 4 vCPUs (AMD EPYC).", "Together these used 8.9 vCPU-minutes."]}}